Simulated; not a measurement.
{"formula": "Sr2Zn(OH)6", "space_group": "P2_1/c", "property": "shifts of the vibrations at Γ with pressure", "method": {"name": "harmonic modes at Γ, from force constants by perturbation theory in r²SCAN, in cells with 2% less and more volume, with the shape and atoms relaxed", "program": "The DFT code, with our own scripts for the modes and their slopes", "known_error": "In our tests on 14 insulators without moments, half of 62 measured slopes, all under 10 cm⁻¹ per GPa, were met within 0.4, and nine in ten within 1.1."}, "notes": ["A Grüneisen parameter is −d ln ν/d ln V, and a slope is that times the frequency over the bulk modulus, both at zero pressure and 0 K.", "Under 50 cm⁻¹ neither a Grüneisen parameter nor a slope counts as a value, since a small error in the forces can change them much.", "In our tests, two codes' Grüneisen parameters differed by up to 0.15 for lines above 170 cm⁻¹, and mostly by up to 0.4 for those from 90 to 150, and none under 90 was compared. For a line near 90 cm⁻¹ that pressure softens fast, they were −5.9 and −4.4.", "Polar modes are taken at their transverse frequencies.", "The cell's angles change too, so the axes' changes needn't add up to the volume's.", "The remaining notes are on the crystal's structure and ground state.", "The gap in r²SCAN is typically 20 to 30% too narrow, by our tests."], "structure": {"cell": {"a": 5.716, "b": 6.184, "c": 9.849, "beta": 124.78}, "sites": [["Sr", "4e", 0.2812, 0.0753, 0.746], ["Zn", "2a", 0, 0, 0], ["O", "4e", 0.1415, 0.0314, 0.2473], ["O", "4e", 0.2172, 0.7191, 0.0484], ["O", "4e", 0.3878, 0.2107, 0.0556], ["H", "4e", 0.2906, 0.5755, 0.8093], ["H", "4e", 0.3029, 0.7177, 0.9874], ["H", "4e", 0.2868, 0.1818, 0.469]], "relaxed_in": "r²SCAN", "starting_structure": "a measured one from the Crystallography Open Database"}, "values": {"highest_mode_slope_cm-1_per_GPa": -8.0, "highest_mode_gruneisen_parameter": -0.13, "least_gruneisen_parameter_of_modes_from_50_cm-1": -0.23, "modes": [{"frequency_cm-1": 49, "symmetry": "Bu", "allowed_in": "infrared", "gruneisen_parameter": null, "slope_cm-1_per_GPa": null, "kinetic_energy_and_motion": "Zn 58%, O 25%, Sr 17%; stretches Zn–O"}, {"frequency_cm-1": 53, "symmetry": "Au", "allowed_in": "infrared", "gruneisen_parameter": 6.5, "slope_cm-1_per_GPa": 5.7, "kinetic_energy_and_motion": "Zn 64%, Sr 22%; stretches Zn–O"}, {"frequency_cm-1": 94, "symmetry": "Ag", "allowed_in": "Raman", "gruneisen_parameter": 1.5, "slope_cm-1_per_GPa": 2.4, "kinetic_energy_and_motion": "Sr 89%"}, {"frequency_cm-1": 95, "symmetry": "Bg", "allowed_in": "Raman", "gruneisen_parameter": 1.9, "slope_cm-1_per_GPa": 3.1, "kinetic_energy_and_motion": "Sr 86%"}, {"frequency_cm-1": 96, "symmetry": "Au", "allowed_in": "infrared", "gruneisen_parameter": 2.8, "slope_cm-1_per_GPa": 4.4, "kinetic_energy_and_motion": "Sr 62%, O 19%, Zn 18%"}, {"frequency_cm-1": 112, "symmetry": "Bu", "allowed_in": "infrared", "gruneisen_parameter": 2.5, "slope_cm-1_per_GPa": 4.6, "kinetic_energy_and_motion": "Sr 39%, Zn 31%, O 28%"}, {"frequency_cm-1": 117, "symmetry": "Ag", "allowed_in": "Raman", "gruneisen_parameter": 1.6, "slope_cm-1_per_GPa": 3.1, "kinetic_energy_and_motion": "Sr 87%"}, {"frequency_cm-1": 117, "symmetry": "Au", "allowed_in": "infrared", "gruneisen_parameter": 1.4, "slope_cm-1_per_GPa": 2.8, "kinetic_energy_and_motion": "Sr 41%, Zn 39%, O 18%"}, {"frequency_cm-1": 118, "symmetry": "Ag", "allowed_in": "Raman", "gruneisen_parameter": 1.7, "slope_cm-1_per_GPa": 3.3, "kinetic_energy_and_motion": "Sr 94%"}, {"frequency_cm-1": 127, "symmetry": "Bg", "allowed_in": "Raman", "gruneisen_parameter": 3.0, "slope_cm-1_per_GPa": 6.4, "kinetic_energy_and_motion": "Sr 76%, O 22%"}, {"frequency_cm-1": 139, "symmetry": "Bu", "allowed_in": "infrared", "gruneisen_parameter": 2.2, "slope_cm-1_per_GPa": 5.1, "kinetic_energy_and_motion": "O 47%, Sr 27%, Zn 24%"}, {"frequency_cm-1": 140, "symmetry": "Bg", "allowed_in": "Raman", "gruneisen_parameter": 1.3, "slope_cm-1_per_GPa": 2.9, "kinetic_energy_and_motion": "Sr 93%"}, {"frequency_cm-1": 145, "symmetry": "Au", "allowed_in": "infrared", "gruneisen_parameter": 1.6, "slope_cm-1_per_GPa": 3.7, "kinetic_energy_and_motion": "Sr 39%, O 35%, Zn 25%"}, {"frequency_cm-1": 149, "symmetry": "Bu", "allowed_in": "infrared", "gruneisen_parameter": 1.7, "slope_cm-1_per_GPa": 4.2, "kinetic_energy_and_motion": "Zn 54%, Sr 27%, O 17%"}, {"frequency_cm-1": 154, "symmetry": "Ag", "allowed_in": "Raman", "gruneisen_parameter": 3.3, "slope_cm-1_per_GPa": 8.5, "kinetic_energy_and_motion": "O 95%; shifts OH groups"}, {"frequency_cm-1": 160, "symmetry": "Au", "allowed_in": "infrared", "gruneisen_parameter": 1.6, "slope_cm-1_per_GPa": 4.3, "kinetic_energy_and_motion": "Zn 52%, O 24%, Sr 23%"}, {"frequency_cm-1": 169, "symmetry": "Bu", "allowed_in": "infrared", "gruneisen_parameter": 1.1, "slope_cm-1_per_GPa": 2.9, "kinetic_energy_and_motion": "Sr 60%, O 30%"}, {"frequency_cm-1": 171, "symmetry": "Au", "allowed_in": "infrared", "gruneisen_parameter": 1.81, "slope_cm-1_per_GPa": 5.1, "kinetic_energy_and_motion": "O 45%, Sr 40%"}, {"frequency_cm-1": 173, "symmetry": "Bg", "allowed_in": "Raman", "gruneisen_parameter": 2.59, "slope_cm-1_per_GPa": 7.4, "kinetic_energy_and_motion": "O 96%; shifts OH groups"}, {"frequency_cm-1": 193, "symmetry": "Ag", "allowed_in": "Raman", "gruneisen_parameter": 1.4, "slope_cm-1_per_GPa": 4.5, "kinetic_energy_and_motion": "O 92%; shifts OH groups"}, {"frequency_cm-1": 197, "symmetry": "Bg", "allowed_in": "Raman", "gruneisen_parameter": 1.82, "slope_cm-1_per_GPa": 5.9, "kinetic_energy_and_motion": "O 86%; shifts OH groups"}, {"frequency_cm-1": 209, "symmetry": "Bg", "allowed_in": "Raman", "gruneisen_parameter": 1.15, "slope_cm-1_per_GPa": 4.0, "kinetic_energy_and_motion": "O 95%; shifts OH groups"}, {"frequency_cm-1": 214, "symmetry": "Au", "allowed_in": "infrared", "gruneisen_parameter": 1.74, "slope_cm-1_per_GPa": 6.2, "kinetic_energy_and_motion": "O 86%; shifts OH groups"}, {"frequency_cm-1": 217, "symmetry": "Ag", "allowed_in": "Raman", "gruneisen_parameter": 1.38, "slope_cm-1_per_GPa": 5.0, "kinetic_energy_and_motion": "O 94%; shifts OH groups"}, {"frequency_cm-1": 220, "symmetry": "Bu", "allowed_in": "infrared", "gruneisen_parameter": 1.63, "slope_cm-1_per_GPa": 5.9, "kinetic_energy_and_motion": "O 90%; shifts OH groups"}, {"frequency_cm-1": 234, "symmetry": "Bu", "allowed_in": "infrared", "gruneisen_parameter": 1.32, "slope_cm-1_per_GPa": 5.1, "kinetic_energy_and_motion": "O 70%, Zn 24%; shifts OH groups"}, {"frequency_cm-1": 235, "symmetry": "Bg", "allowed_in": "Raman", "gruneisen_parameter": 1.8, "slope_cm-1_per_GPa": 7.0, "kinetic_energy_and_motion": "O 85%; shifts OH groups"}, {"frequency_cm-1": 244, "symmetry": "Ag", "allowed_in": "Raman", "gruneisen_parameter": 2.13, "slope_cm-1_per_GPa": 8.6, "kinetic_energy_and_motion": "O 96%; shifts OH groups"}, {"frequency_cm-1": 249, "symmetry": "Ag", "allowed_in": "Raman", "gruneisen_parameter": 1.64, "slope_cm-1_per_GPa": 6.8, "kinetic_energy_and_motion": "O 93%; shifts OH groups"}, {"frequency_cm-1": 251, "symmetry": "Au", "allowed_in": "infrared", "gruneisen_parameter": 1.52, "slope_cm-1_per_GPa": 6.3, "kinetic_energy_and_motion": "O 89%; shifts OH groups"}, {"frequency_cm-1": 261, "symmetry": "Bu", "allowed_in": "infrared", "gruneisen_parameter": 1.17, "slope_cm-1_per_GPa": 5.1, "kinetic_energy_and_motion": "O 72%, Sr 16%; shifts OH groups"}, {"frequency_cm-1": 265, "symmetry": "Au", "allowed_in": "infrared", "gruneisen_parameter": 1.37, "slope_cm-1_per_GPa": 6.0, "kinetic_energy_and_motion": "O 83%; shifts OH groups"}, {"frequency_cm-1": 270, "symmetry": "Bu", "allowed_in": "infrared", "gruneisen_parameter": 1.51, "slope_cm-1_per_GPa": 6.8, "kinetic_energy_and_motion": "O 80%; shifts OH groups"}, {"frequency_cm-1": 272, "symmetry": "Bg", "allowed_in": "Raman", "gruneisen_parameter": 1.43, "slope_cm-1_per_GPa": 6.5, "kinetic_energy_and_motion": "O 92%; shifts OH groups"}, {"frequency_cm-1": 276, "symmetry": "Au", "allowed_in": "infrared", "gruneisen_parameter": 1.24, "slope_cm-1_per_GPa": 5.7, "kinetic_energy_and_motion": "O 76%, Zn 18%; shifts OH groups"}, {"frequency_cm-1": 280, "symmetry": "Ag", "allowed_in": "Raman", "gruneisen_parameter": 1.36, "slope_cm-1_per_GPa": 6.3, "kinetic_energy_and_motion": "O 85%; shifts OH groups"}, {"frequency_cm-1": 304, "symmetry": "Ag", "allowed_in": "Raman", "gruneisen_parameter": 1.53, "slope_cm-1_per_GPa": 7.7, "kinetic_energy_and_motion": "O 91%; shifts OH groups"}, {"frequency_cm-1": 306, "symmetry": "Bu", "allowed_in": "infrared", "gruneisen_parameter": 1.25, "slope_cm-1_per_GPa": 6.3, "kinetic_energy_and_motion": "O 89%; shifts OH groups"}, {"frequency_cm-1": 312, "symmetry": "Au", "allowed_in": "infrared", "gruneisen_parameter": 1.52, "slope_cm-1_per_GPa": 7.8, "kinetic_energy_and_motion": "O 88%; shifts OH groups"}, {"frequency_cm-1": 318, "symmetry": "Ag", "allowed_in": "Raman", "gruneisen_parameter": 1.23, "slope_cm-1_per_GPa": 6.5, "kinetic_energy_and_motion": "O 93%; shifts OH groups"}, {"frequency_cm-1": 325, "symmetry": "Au", "allowed_in": "infrared", "gruneisen_parameter": 0.91, "slope_cm-1_per_GPa": 4.9, "kinetic_energy_and_motion": "O 91%; shifts OH groups"}, {"frequency_cm-1": 333, "symmetry": "Bg", "allowed_in": "Raman", "gruneisen_parameter": 1.3, "slope_cm-1_per_GPa": 7.2, "kinetic_energy_and_motion": "O 88%; shifts OH groups"}, {"frequency_cm-1": 337, "symmetry": "Bg", "allowed_in": "Raman", "gruneisen_parameter": 1.2, "slope_cm-1_per_GPa": 6.7, "kinetic_energy_and_motion": "O 89%; shifts OH groups"}, {"frequency_cm-1": 344, "symmetry": "Au", "allowed_in": "infrared", "gruneisen_parameter": 1.42, "slope_cm-1_per_GPa": 8.1, "kinetic_energy_and_motion": "O 81%; shifts OH groups"}, {"frequency_cm-1": 347, "symmetry": "Bu", "allowed_in": "infrared", "gruneisen_parameter": 1.19, "slope_cm-1_per_GPa": 6.8, "kinetic_energy_and_motion": "O 81%; shifts OH groups"}, {"frequency_cm-1": 361, "symmetry": "Bg", "allowed_in": "Raman", "gruneisen_parameter": 1.23, "slope_cm-1_per_GPa": 7.4, "kinetic_energy_and_motion": "O 89%; shifts OH groups"}, {"frequency_cm-1": 374, "symmetry": "Bu", "allowed_in": "infrared", "gruneisen_parameter": 1.37, "slope_cm-1_per_GPa": 8.5, "kinetic_energy_and_motion": "O 90%; shifts OH groups"}, {"frequency_cm-1": 421, "symmetry": "Bu", "allowed_in": "infrared", "gruneisen_parameter": 1.19, "slope_cm-1_per_GPa": 8.3, "kinetic_energy_and_motion": "O 86%; shifts OH groups"}, {"frequency_cm-1": 422, "symmetry": "Au", "allowed_in": "infrared", "gruneisen_parameter": 1.23, "slope_cm-1_per_GPa": 8.6, "kinetic_energy_and_motion": "O 82%; shifts OH groups"}, {"frequency_cm-1": 429, "symmetry": "Bg", "allowed_in": "Raman", "gruneisen_parameter": 0.94, "slope_cm-1_per_GPa": 6.7, "kinetic_energy_and_motion": "O 93%; shifts OH groups"}, {"frequency_cm-1": 433, "symmetry": "Ag", "allowed_in": "Raman", "gruneisen_parameter": 1.13, "slope_cm-1_per_GPa": 8.1, "kinetic_energy_and_motion": "O 97%; shifts OH groups"}, {"frequency_cm-1": 631, "symmetry": "Ag", "allowed_in": "Raman", "gruneisen_parameter": 0.81, "slope_cm-1_per_GPa": 8.5, "kinetic_energy_and_motion": "H 96%; turns OH groups"}, {"frequency_cm-1": 658, "symmetry": "Bg", "allowed_in": "Raman", "gruneisen_parameter": 0.74, "slope_cm-1_per_GPa": 8.1, "kinetic_energy_and_motion": "H 92%; turns OH groups"}, {"frequency_cm-1": 692, "symmetry": "Bu", "allowed_in": "infrared", "gruneisen_parameter": 0.58, "slope_cm-1_per_GPa": 6.7, "kinetic_energy_and_motion": "H 98%; turns OH groups"}, {"frequency_cm-1": 699, "symmetry": "Au", "allowed_in": "infrared", "gruneisen_parameter": 0.69, "slope_cm-1_per_GPa": 8.0, "kinetic_energy_and_motion": "H 99%; turns OH groups"}, {"frequency_cm-1": 700, "symmetry": "Bg", "allowed_in": "Raman", "gruneisen_parameter": 0.86, "slope_cm-1_per_GPa": 9.9, "kinetic_energy_and_motion": "H 97%; turns OH groups"}, {"frequency_cm-1": 700, "symmetry": "Ag", "allowed_in": "Raman", "gruneisen_parameter": 0.85, "slope_cm-1_per_GPa": 9.8, "kinetic_energy_and_motion": "H 97%; turns OH groups"}, {"frequency_cm-1": 719, "symmetry": "Bu", "allowed_in": "infrared", "gruneisen_parameter": 1.2, "slope_cm-1_per_GPa": 14.3, "kinetic_energy_and_motion": "H 97%; turns OH groups"}, {"frequency_cm-1": 737, "symmetry": "Bg", "allowed_in": "Raman", "gruneisen_parameter": 0.92, "slope_cm-1_per_GPa": 11.3, "kinetic_energy_and_motion": "H 92%; turns OH groups"}, {"frequency_cm-1": 742, "symmetry": "Au", "allowed_in": "infrared", "gruneisen_parameter": 0.89, "slope_cm-1_per_GPa": 10.9, "kinetic_energy_and_motion": "H 92%; turns OH groups"}, {"frequency_cm-1": 757, "symmetry": "Au", "allowed_in": "infrared", "gruneisen_parameter": 1.03, "slope_cm-1_per_GPa": 13.0, "kinetic_energy_and_motion": "H 95%; turns OH groups"}, {"frequency_cm-1": 757, "symmetry": "Bu", "allowed_in": "infrared", "gruneisen_parameter": 0.75, "slope_cm-1_per_GPa": 9.3, "kinetic_energy_and_motion": "H 93%; turns OH groups"}, {"frequency_cm-1": 761, "symmetry": "Ag", "allowed_in": "Raman", "gruneisen_parameter": 0.78, "slope_cm-1_per_GPa": 9.8, "kinetic_energy_and_motion": "H 91%; turns OH groups"}, {"frequency_cm-1": 781, "symmetry": "Au", "allowed_in": "infrared", "gruneisen_parameter": 1.06, "slope_cm-1_per_GPa": 13.8, "kinetic_energy_and_motion": "H 96%; turns OH groups"}, {"frequency_cm-1": 823, "symmetry": "Bu", "allowed_in": "infrared", "gruneisen_parameter": 1.07, "slope_cm-1_per_GPa": 14.5, "kinetic_energy_and_motion": "H 95%; turns OH groups"}, {"frequency_cm-1": 825, "symmetry": "Ag", "allowed_in": "Raman", "gruneisen_parameter": 0.78, "slope_cm-1_per_GPa": 10.7, "kinetic_energy_and_motion": "H 97%; turns OH groups"}, {"frequency_cm-1": 830, "symmetry": "Bg", "allowed_in": "Raman", "gruneisen_parameter": 0.8, "slope_cm-1_per_GPa": 11.1, "kinetic_energy_and_motion": "H 97%; turns OH groups"}, {"frequency_cm-1": 874, "symmetry": "Bu", "allowed_in": "infrared", "gruneisen_parameter": 0.91, "slope_cm-1_per_GPa": 13.2, "kinetic_energy_and_motion": "H 96%; turns OH groups"}, {"frequency_cm-1": 897, "symmetry": "Au", "allowed_in": "infrared", "gruneisen_parameter": 0.86, "slope_cm-1_per_GPa": 12.8, "kinetic_energy_and_motion": "H 95%; turns OH groups"}, {"frequency_cm-1": 927, "symmetry": "Bg", "allowed_in": "Raman", "gruneisen_parameter": 1.12, "slope_cm-1_per_GPa": 17.2, "kinetic_energy_and_motion": "H 97%; turns OH groups"}, {"frequency_cm-1": 935, "symmetry": "Ag", "allowed_in": "Raman", "gruneisen_parameter": 1.1, "slope_cm-1_per_GPa": 17.0, "kinetic_energy_and_motion": "H 97%; turns OH groups"}, {"frequency_cm-1": 963, "symmetry": "Bu", "allowed_in": "infrared", "gruneisen_parameter": 1.16, "slope_cm-1_per_GPa": 18.5, "kinetic_energy_and_motion": "H 98%; turns OH groups"}, {"frequency_cm-1": 986, "symmetry": "Ag", "allowed_in": "Raman", "gruneisen_parameter": 1.25, "slope_cm-1_per_GPa": 20.4, "kinetic_energy_and_motion": "H 98%; turns OH groups"}, {"frequency_cm-1": 989, "symmetry": "Au", "allowed_in": "infrared", "gruneisen_parameter": 1.07, "slope_cm-1_per_GPa": 17.6, "kinetic_energy_and_motion": "H 97%; turns OH groups"}, {"frequency_cm-1": 1011, "symmetry": "Bg", "allowed_in": "Raman", "gruneisen_parameter": 1.14, "slope_cm-1_per_GPa": 19.1, "kinetic_energy_and_motion": "H 96%; turns OH groups"}, {"frequency_cm-1": 3584, "symmetry": "Ag", "allowed_in": "Raman", "gruneisen_parameter": -0.23, "slope_cm-1_per_GPa": -13.7, "kinetic_energy_and_motion": "H 94%; stretches O–H"}, {"frequency_cm-1": 3586, "symmetry": "Bg", "allowed_in": "Raman", "gruneisen_parameter": -0.23, "slope_cm-1_per_GPa": -13.6, "kinetic_energy_and_motion": "H 94%; stretches O–H"}, {"frequency_cm-1": 3594, "symmetry": "Bu", "allowed_in": "infrared", "gruneisen_parameter": -0.21, "slope_cm-1_per_GPa": -12.5, "kinetic_energy_and_motion": "H 94%; stretches O–H"}, {"frequency_cm-1": 3596, "symmetry": "Au", "allowed_in": "infrared", "gruneisen_parameter": -0.21, "slope_cm-1_per_GPa": -12.3, "kinetic_energy_and_motion": "H 94%; stretches O–H"}, {"frequency_cm-1": 3634, "symmetry": "Bu", "allowed_in": "infrared", "gruneisen_parameter": -0.19, "slope_cm-1_per_GPa": -11.6, "kinetic_energy_and_motion": "H 94%; stretches O–H"}, {"frequency_cm-1": 3634, "symmetry": "Ag", "allowed_in": "Raman", "gruneisen_parameter": -0.19, "slope_cm-1_per_GPa": -11.6, "kinetic_energy_and_motion": "H 94%; stretches O–H"}, {"frequency_cm-1": 3635, "symmetry": "Au", "allowed_in": "infrared", "gruneisen_parameter": -0.19, "slope_cm-1_per_GPa": -11.4, "kinetic_energy_and_motion": "H 94%; stretches O–H"}, {"frequency_cm-1": 3641, "symmetry": "Bg", "allowed_in": "Raman", "gruneisen_parameter": -0.18, "slope_cm-1_per_GPa": -10.9, "kinetic_energy_and_motion": "H 94%; stretches O–H"}, {"frequency_cm-1": 3666, "symmetry": "Ag", "allowed_in": "Raman", "gruneisen_parameter": -0.14, "slope_cm-1_per_GPa": -8.2, "kinetic_energy_and_motion": "H 94%; stretches O–H"}, {"frequency_cm-1": 3668, "symmetry": "Bu", "allowed_in": "infrared", "gruneisen_parameter": -0.14, "slope_cm-1_per_GPa": -8.3, "kinetic_energy_and_motion": "H 94%; stretches O–H"}, {"frequency_cm-1": 3669, "symmetry": "Bg", "allowed_in": "Raman", "gruneisen_parameter": -0.13, "slope_cm-1_per_GPa": -7.8, "kinetic_energy_and_motion": "H 94%; stretches O–H"}, {"frequency_cm-1": 3670, "symmetry": "Au", "allowed_in": "infrared", "gruneisen_parameter": -0.13, "slope_cm-1_per_GPa": -8.0, "kinetic_energy_and_motion": "H 94%; stretches O–H"}], "bulk_modulus_GPa": 60, "percent_change_of_axes_for_1_percent_of_volume": {"a": 0.4, "b": 0.26, "c": 0.31}}, "ground_state": {"method": "r²SCAN", "program": "dft", "energy_above_hull_meV_per_atom": 0, "magnetic_order": "none"}, "notes_on_the_results": {"notes": ["A separate calculation of its harmonic spectrum, by frozen waves, found no imaginary mode at its own wavevectors."]}, "run_times": {"this_property": ["r²SCAN relaxation in a fixed cell, 9 runs (30 atoms, 140 k-points): from 14 s (1 step) to 28 s (5 steps) on 16 vCPUs (AMD EPYC), summing to 3.0 min.", "r²SCAN DFPT Γ-point phonons with their ground state, 3 runs (30 atoms, 36 k-points): 50 to 66 s each on 16 vCPUs (Intel Xeon), summing to 2.9 min.", "Together these used 95 vCPU-minutes."]}}